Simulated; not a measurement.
{"formula": "BaAl2O4", "space_group": "P6_3", "property": "point defect", "of": {"defect": "O vacancy", "site": ["O", "6c", 0.1818, 0.6846, 0.7439]}, "method": {"name": "DD-RSH-CAM supercell at one k-point, with the atoms held where r²SCAN left them after a search in PBEsol, and corrected for its size", "program": "VASP 6.6.1, with our DFT code for the band gap and the permittivities, and pydefect 0.10.1 for the correction", "known_error": "Seven anion vacancies' levels were 0.2 eV from measured ones on average."}, "notes": ["Only the nearest neighbours are listed, so longer bonds may be left out.", "In our tests on nine oxides of Zn, Cd or main-group metals, DD-RSH-CAM's gap was always wider than the measured one, by 0.7 eV on average. So this gap may be too wide, and levels may lie nearer one edge or both than is given.", "The remaining notes are on the crystal's structure and ground state.", "The gap in r²SCAN is typically 20 to 30% too narrow, by our tests."], "caution": "Some of these results are doubtful; see the notes after them.", "values": {"host_band_gap_eV": 8.04, "stable_charges": [2, 0], "further_charges_may_be_stable": true, "transition_levels": [{"charges": "+2/0", "above_valence_band_eV": 4.73, "below_conduction_band_eV": 3.31}]}, "structure": {"cell": {"a": 10.458, "c": 8.789}, "sites": [["Ba", "2a", 0, 0, 0], ["Ba", "6c", 0.0077, 0.5009, 0.0121], ["Al", "2b", "1/3", "2/3", 0.2018], ["Al", "2b", "1/3", "2/3", 0.8009], ["Al", "6c", 0.1539, 0.3281, 0.7048], ["Al", "6c", 0.1552, 0.3311, 0.3181], ["O", "2b", "1/3", "2/3", 1.0013], ["O", "6c", -0.0031, 0.8197, 0.7342], ["O", "6c", -0.0004, 0.3136, 0.8006], ["O", "6c", 0.1112, 0.3212, 0.5114], ["O", "6c", 0.1818, 0.6846, 0.7439], ["O", "6c", 0.1792, 0.5009, 0.2565]], "relaxed_in": "r²SCAN", "starting_structure": "a measured one from the Crystallography Open Database"}, "ground_state": {"method": "r²SCAN", "program": "our DFT code", "energy_above_hull_meV_per_atom": 0, "magnetic_order": "none"}, "notes_on_the_results": {"notes": ["Charges from +2 to 0 were calculated, in a supercell of 112 atoms whose images lie 10.5 Å apart. There, at one mean-value k-point, away from Γ, VASP relaxed ten defect structures with PBEsol, and then, with r²SCAN, the best at each charge that the defect held. A relaxation stops, often at its first step in the second functional, once it is predicted to gain under 4 meV more in the first or 8 meV in the second, and that gain is counted. One that runs out of steps may have up to 50 meV left. The size correction (after Kumagai and Oba) uses a static permittivity of 10.6 to 10.8 by axis. Of two sites it is on the one that is lowest at a charge of +2, by 0.32 eV in PBEsol. Its other charges were started only there, and on another site its levels may differ. Of the six sites that O has, only three were calculated.", "VASP then ran DD-RSH-CAM on three of the defect's structures and on the perfect cell, with the atoms held. Those are the states that were stable in r²SCAN or might become so, and the hybrid hasn't tested any other charge. The valence-band top is the perfect cell's highest level, moved by r²SCAN's step from its k-point to the true top, and the gap of 8.0 eV is DD-RSH-CAM's by our DFT code. DD-RSH-CAM's share of exact exchange falls from 100% at short range to 35% at long range, which is the inverse of the crystal's electronic permittivity, and is half way between at 0.4 Å.", "As the Fermi level rises through the gap, the defect's charge goes from +2 to 0. (+2/0) lies 4.73 eV above the valence-band top and 3.31 eV below the conduction-band bottom. It takes more than one electron at once (negative U), and there the charge +1 lies 0.13 eV higher. No negative state was found to be stable in the gap.", "Counting from the valence-band top, the study from r²SCAN's energies, in HSE06's gap of 5.8 eV, has (+2/0) at 3.07 eV. That puts (+2/0) 2.73 eV below HSE06's conduction-band bottom.", "At a charge of +2, one Al atom nearby moves 1.1 Å away from the site, and then has 4 O at 1.70 to 1.99 Å, while one other Al atom moves 0.6 Å away from the site. At a charge of 0, its 2 nearest Al (at first 1.76 Å away) move about 0.15 Å inwards.", "It didn't settle on every site, so a lower one may have been missed. No run was made at a negative charge, since the search stops where PBEsol shows no level of the defect's own for more electrons, so such a state isn't ruled out."]}, "run_times": {"this_property": ["Our DFT code, r²SCAN DFPT permittivity and Born charges with their ground state (56 atoms, 3×3×3 k-mesh, further k-points of its own for the field's response): 88 s on 16 vCPUs (AMD EPYC).", "Our DFT code, RPA@r²SCAN dielectric matrix at one q-point with its ground state (56 atoms, 1 k-point, 3,473 empty bands, 100 eV screening cutoff): 4.2 min on 16 vCPUs (AMD EPYC).", "Our DFT code, DD-RSH-CAM single point (56 atoms, 12 k-points): 2.4 min on 32 vCPUs (AMD EPYC).", "Our DFT code, DD-RSH-CAM's screened stand-in single point with band energies (56 atoms, 12 k-points, bands at 1 k-point): 2.8 min on 32 vCPUs (AMD EPYC).", "Our DFT code, r²SCAN single point (56 atoms, 3×3×3 k-mesh): 14 s on 16 vCPUs (AMD EPYC).", "Our DFT code, HSE06 single point with band energies (56 atoms, 12 k-points, bands at 1 k-point): 3.6 min on 32 vCPUs (AMD EPYC).", "Our DFT code, r²SCAN single point with band energies (56 atoms, 36 k-points, bands at 4 k-points): 24 s on 16 vCPUs (AMD EPYC).", "Our DFT code, r²SCAN DFPT Γ-point phonons, permittivity and Born charges with their ground state (56 atoms, 3×3×3 k-mesh, further k-points of its own for the field's response): 6.1 min on 16 vCPUs (AMD EPYC).", "pydefect, finite-size charge corrections, 10 runs: 2 to 3 s each on 4 vCPUs, summing to 24 s.", "Its runs, timed or not, include those on the perfect crystal, and the semilocal search for the defect's structures."]}}